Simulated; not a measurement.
{"formula": "Pd9PtBi2", "space_group": "P4/mmm", "property": "optical response and colour of a metal", "method": {"name": "r²SCAN", "program": "dft", "known_error": "In our tests on 21 metals, its reflectance near 633 nm missed the measured one by 4 percentage points in the median, but by 19 to 28 in copper, TiN and AuAl₂, and in an earlier test by 38 in VN."}, "notes": ["The spectrum is that of independent particles, without local fields or spin–orbit coupling. The free electrons' damping isn't calculated, but taken as 0.1 eV. The transitions between bands are smeared by 0.1 eV, and their lifetimes, which would smooth peaks and dips, are left out.", "A reflectance is a flat surface's at normal incidence, and the colour is that of its mirror reflection in daylight. They and ε are means over polarisations. The film is free-standing and has that mean ε, and the sunlight is AM1.5G. The sphere is far smaller than the wavelength, and a value for a range is a mean over photon energy.", "The lowest plasmon is taken as the first energy at which ε₁ rises through zero with an ε₂ under 2, or under 5 if that zero is sharp."], "structure": {"cell": {"a": 4.043, "c": 12.069}, "sites": [["Pd", "1a", 0, 0, 0], ["Pd", "2e", 0, 0.5, 0.5], ["Pd", "2g", 0, 0, 0.3328], ["Pd", "4i", 0, 0.5, 0.1587], ["Pt", "1c", 0.5, 0.5, 0], ["Bi", "2h", 0.5, 0.5, 0.322]], "relaxed_in": "r²SCAN", "starting_structure": "a calculated one from the Alexandria database"}, "values": {"unscreened_plasma_energy_of_free_electrons_eV": 2.59, "least_unscreened_plasma_energy_over_polarisations_eV": 2.5, "polarisation_of_plasmon_and_onset": "none, as they are those of the mean ε", "lowest_plasmon_eV": null, "interband_onset_eV": null, "reflectance_percent": {"450 nm": 63, "550 nm": 66, "633 nm": 64, "650 nm": 64}, "permittivity_at_633_nm": {"ε1": -6.7, "ε2": 28}, "interband_ε2": {"0.5 eV": 117, "0.75 eV": 73, "1 eV": 63, "1.25 eV": 50, "1.5 eV": 35, "2 eV": 28, "3 eV": 12, "5 eV": 5.9}, "plasmonic_quality_−ε1/ε2_at_633_nm": 0.24, "colour_CIELAB": {"L*": 85, "a*": -1, "b*": 2, "C*": 2}, "sunlight_absorbed_by_an_opaque_piece_percent": 33, "daylight_through_a_10_nm_film_percent": 17, "width_of_hyperbolic_range_eV": 0.0, "absorption_of_a_small_sphere_in_water_um2_per_um3": {"400 to 700 nm": 13, "700 to 1350 nm": 3.5}, "mean_interband_ε2_from_800_to_2500_nm": 64}, "ground_state": {"method": "r²SCAN", "program": "dft", "energy_above_hull_meV_per_atom": 22, "magnetic_order": "none"}, "notes_on_the_results": {"notes": ["The free electrons' plasma energy is 2.59 eV (2.5 across c and 2.8 along c). The mean ε₁ first rises through zero at 0.18 eV, but with an ε₂ of 255 that is too damped to count as a plasmon. The mean ε has no plasmon up to 24 eV.", "The mean ε₂ of the transitions between bands is already over 1 at 0.3 eV, the lowest energy that is looked at, so no onset is given.", "At 633 nm, depending on the polarisation, it reflects 62% across c and 68% along c, a contrast of 6 points.", "The absorption of a small sphere of it in water has no strong, clear peak between 0.5 and 5 eV, but rises to 81 μm² per μm³ by 5 eV. The sphere's plasmon needs ε₁ near −3.5 and a small ε₂.", "From 0.50 eV to 1.09 eV, ε₁ is negative for one polarisation and positive for another, and that is the widest of several such stretches. But to count as hyperbolic it has to be larger in size than ε₂ in both, and no such range is 0.05 eV wide. Within that stretch it comes nearest at 0.68 eV, where ε is −11 + 84i across c and 9.1 + 75i along c."]}, "run_times": {"this_property": ["r²SCAN single point with independent-particle optics (12 atoms, 324 k-points, 162-point k-mesh for the optics, 216 bands, k·p interpolation between the k-points): 3.3 min on 4 vCPUs (AMD EPYC)."]}}